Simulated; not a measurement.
{"formula": "Mg2ZnP2", "space_group": "P3m1", "property": "point defect", "of": {"defect": "Mg on Zn's site"}, "method": {"name": "r²SCAN supercell at one k-point, searched from several starting structures in PBEsol, corrected for its size, and set against HSE06's band edges", "program": "VASP 6.6.1, with our DFT code for the band edges and the permittivity, and pydefect 0.10.1 for the correction"}, "notes": ["Charges from +2 to −2 were calculated, in a supercell of 50 atoms whose images lie 9.6 Å apart. There, at one mean-value k-point, away from Γ, VASP relaxed 15 defect structures with PBEsol, and then, with r²SCAN, the best at each charge that the defect held. A relaxation stops, often at its first step in the second functional, once it is predicted to gain under 4 meV more in the first or 8 meV in the second, and that gain is counted. One that runs out of steps may have up to 50 meV left. The size correction (after Kumagai and Oba) uses a static permittivity of 22 to 26 by axis.", "An electron that might trap itself beside it wasn't sought. Only the nearest neighbours are listed, so longer bonds may be left out.", "The remaining notes are on the crystal's structure and ground state.", "The gap in r²SCAN is typically 20 to 30% too narrow, by our tests."], "structure": {"cell": {"a": 4.015, "c": 6.551}, "sites": [["Mg", "1a", 0, 0, 0], ["Mg", "1b", "1/3", "2/3", 0.3596], ["Zn", "1c", "2/3", "1/3", 0.7272], ["P", "1a", 0, 0, 0.6099], ["P", "1c", "2/3", "1/3", 0.1335]], "relaxed_in": "r²SCAN", "starting_structure": "a calculated one from the Materials Project"}, "values": {"host_band_gap_eV": 1.65, "stable_charges": [0], "transition_levels": [], "formation_energy_with_fermi_level_at_valence_band_top_eV": {"0": 0.15}, "formation_energy_with_fermi_level_in_mid_gap_eV": 0.15, "growth_for_these_energies": {"favours_the_defect": "most", "chemical_potentials_from_elements_at_0_K_eV": {"Mg": -0.84, "Zn": 0.0}, "in_equilibrium_with": ["the phases into which the crystal would decompose, in its place", "solid Mg₃P₂ from the Materials Project", "solid MgZn₂P₂ (structure by analogy)"]}}, "ground_state": {"method": "r²SCAN", "program": "our DFT code", "energy_above_hull_meV_per_atom": 15, "magnetic_order": "none"}, "notes_on_the_results": {"notes": ["Aligned by the mean electrostatic potential, HSE06's valence-band top lies 0.27 eV below r²SCAN's, and its conduction-band bottom 0.02 eV above r²SCAN's, whose gap is 1.36 eV with the supercell's settings. Unless it is said below, a deep level stays put while those edges move, so its depth changes by that edge's shift.", "The defect is neutral at every Fermi level, with no level in the gap.", "At a charge of 0, it has 4 P at 2.53 to 2.70 Å and 3 Mg at 3.01 to 3.04 Å, where Zn had 4 P at 2.44 to 2.66 Å and 3 Mg at 2.93 Å.", "These energies put the crystal 15 meV per atom above its competing phases of other formulas, which is within the functional's error, so it is taken as level with them, which narrows the chemical potentials' range or fixes them."], "on_the_method": {"known_error": "This sort of defect wasn't checked systematically, but donors' levels deeper than 0.1 eV were 0.4 eV from measured ones on average, and anion vacancies' 0.6 eV; formation energies were 0.5 eV off for Schottky and Frenkel pairs, nearly all in halides, and a like calculation of neutral oxygen vacancies was 0.8 eV off."}}, "run_times": {"this_property": ["Our DFT code, r²SCAN single point (5 atoms, 144 k-points): 5 s on 4 vCPUs (AMD EPYC).", "Our DFT code, HSE06 single point with band energies (5 atoms, 196 k-points, bands at 3 k-points): 33 s on 16 vCPUs (AMD EPYC).", "Our DFT code, r²SCAN single point with band energies (5 atoms, 243 k-points, bands at 4 k-points): 6 s on 4 vCPUs (AMD EPYC).", "Our DFT code, r²SCAN DFPT Γ-point phonons, permittivity and Born charges with their ground state (5 atoms, 196 k-points, 600-point k-mesh for the density and further k-points of its own for the field's response): 52 s on 4 vCPUs (AMD EPYC 9R45).", "pydefect, finite-size charge corrections, 12 runs: 3 s each on 4 vCPUs (AMD EPYC), summing to 36 s.", "Its runs, timed or not, include those on the perfect crystal, and any on an element, but not those behind its hull of competing phases."]}}